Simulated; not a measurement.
{"material": "amorphous SiO₂/largely crystalline HfO₂ with an oxide layer of 50% Nb and 50% Ta", "family": "dipole layers between amorphous silica and largely crystalline hafnia", "design": {"dopant": "Nb", "codopant": "Ta", "share": 50}, "added_cations_1e14_per_cm2": {"Nb": 3.63, "Ta": 3.63}, "method": "Learned potentials made this structure. NEP89 quenched the two films, and PET-MAD relaxed them, and then, with every mass set to 25 u, melted the middle of the stack at 5000 K, held it at 3200 K for 4.5 ps, cooled it to 1400 K in 9 ps and then to 100 K, and relaxed it. r²SCAN at 500 eV (PAW, Γ point, dipole correction) then relaxed it for up to 12 steps, towards 0.12 eV/Å. Atoms tagged 0 stayed where the potentials put them, and those tagged 2 moved as one body. The undoped stacks' and crystalline oxides' values were calculated beforehand in the DFT code, with the same PAW files. A threshold shift is the vacuum step of a blank, which is the same stack with a layer of HfO₂, less this stack's.", "check_against_measurements": "This method missed its check: for six elements, differences between mean shifts were 0.32 V off, where 0.25 was allowed and predicting no change gives 0.44. That supports a large change's direction, and not its size. The other quantities are unchecked. No measured shift was compared for Nb.", "limits": "There is no silicon channel, gate metal or fixed charge, and the layer was put at the interface by hand. The potentials have no explicit long-range electrostatics. PET-MAD's energies favour large dipoles more than r²SCAN's do, so it probably exaggerates differences between layers. The slab's free faces can set its gap. The melt's height is fixed by an assumed volume for each oxide, which the added thickness mostly repeats.", "note": "This is one small glass. Its step scatters from glass to glass by 0.6 to 1.2 V, depending on the layer, so only the mean of many is a prediction. A state's shares are as the DFT code divides it among the atoms, and another division would give other shares.", "zero_of_the_shifts": "The blank only adds HfO₂ to HfO₂, which should shift nothing, yet its vacuum step lies 0.26 ± 0.05 V from that of the stack with no layer, for an unknown cause. So the zero of these shifts is unsure by about that much, and those from the blank were mostly more negative than the measured ones. This layer's mean shift is negative from the blank and positive from the stack with no layer, so the calculation doesn't show which way it moves a threshold.", "threshold_shift_of_all_cells_V": {"mean": -0.201, "standard_error": 0.067, "cells": 128, "mean_from_the_stack_with_no_layer": 0.063}, "r2SCAN": {"vacuum_step_hafnia_less_silica_eV": -2.536, "slab_gap_eV": 2.312, "highest_filled_state_shares": {"Si": 0.01, "O": 0.95, "Hf": 0.02, "Ta": 0.01, "Nb": 0.02}, "lowest_empty_state_shares": {"Si": 0.0, "O": 0.3, "Hf": 0.05, "Ta": 0.02, "Nb": 0.62}, "threshold_shift_V": 1.008, "largest_force_left_eV_per_angstrom": 0.079, "dopants": {"Nb": {"effective_coordination_number": 5.04, "oxygen_bond_angstrom": 1.942, "share_of_its_oxygens_on_Si": 0.17, "share_of_its_oxygens_on_Hf": 0.57}, "Ta": {"effective_coordination_number": 4.54, "oxygen_bond_angstrom": 1.911, "share_of_its_oxygens_on_Si": 0.11, "share_of_its_oxygens_on_Hf": 0.5}}, "Si_O_Si_bridges": 45, "oxygens_on_one_Si": 6, "O_O_bonds": 0}, "structure_from_the_learned_potentials": {"cell_angstrom": [10.5, 10.5, 30.0], "elements": "Si O O O O O O O O O Si O Si O O Si Si Si O O O O Si O O O O O Si O O Si O O O Si Si O O O O O O O O Si O Si O O Si Si Si O Si Si Si Si O O Si O O Si O O O Si O O Si O O O Hf Hf Hf O O Hf Hf O O O O Hf O O O Hf O O Hf O O O Hf O O Hf Hf Hf O Hf O O O O Hf O Hf O O O Hf Hf O O O O Hf O Hf O Hf O O O O Hf O O O O O O O Hf O O O O Hf Hf O O O Ta Ta O O O Nb Nb O O Nb O O O O O O O O Nb O Ta O O O Ta", "tags": "1011111110001011000010010010010011111100010010001011111110001100110001112112111111112222111212121212212112212222211121222121221212221121112112221111111111111111111111111111", "positions_angstrom": [[6.491, 4.259, 11.513], [1.604, 3.578, 8.697], [8.895, 1.479, 9.969], [1.09, 2.222, 10.783], [7.459, 5.46, 12.041], [8.024, 9.561, 9.731], [7.527, 0.291, 11.936], [6.057, 4.6, 9.988], [5.486, 9.649, 10.693], [5.848, 6.997, 9.06], [1.526, 3.075, 7.164], [8.261, 9.441, 5.433], [8.268, 1.663, 11.478], [1.726, 1.472, 7.099], [9.67, 6.9, 11.862], [0.503, 6.518, 11.007], [8.939, 3.014, 6.079], [4.393, 4.19, 7.106], [9.164, 0.213, 7.556], [5.529, 4.785, 6.048], [2.276, 0.488, 15.474], [5.599, 0.946, 6.262], [9.341, 0.075, 5.938], [0.755, 7.548, 9.765], [7.541, 5.536, 7.617], [2.897, 3.779, 6.501], [3.155, 5.28, 13.498], [0.413, 10.182, 5.677], [8.28, 0.438, 8.877], [1.608, 6.598, 12.167], [4.138, 5.215, 8.339], [7.196, 8.347, 6.065], [0.431, 4.967, 10.479], [7.298, 8.11, 11.802], [1.0, 10.119, 10.475], [1.877, 0.85, 11.109], [1.543, 8.932, 9.485], [4.089, 4.44, 18.939], [1.435, 9.415, 7.917], [3.192, 10.084, 6.028], [8.231, 4.339, 5.376], [9.404, 2.054, 12.527], [5.116, 2.912, 7.802], [6.744, 0.899, 8.591], [8.334, 6.66, 9.811], [7.1, 5.345, 6.058], [7.702, 2.66, 7.103], [7.386, 6.855, 8.561], [3.106, 8.701, 9.872], [7.171, 6.848, 5.378], [1.467, 3.722, 10.29], [4.98, 5.753, 9.601], [1.317, 0.627, 14.148], [7.202, 2.848, 11.474], [4.168, 9.933, 9.829], [8.14, 6.783, 11.419], [7.058, 9.523, 11.049], [1.708, 10.411, 6.66], [7.702, 8.119, 7.595], [9.097, 1.572, 5.287], [9.848, 2.902, 13.828], [0.208, 4.214, 13.286], [4.488, 10.1, 8.257], [6.295, 1.896, 7.4], [2.814, 4.012, 11.131], [3.361, 0.736, 10.418], [5.653, 8.899, 6.083], [4.717, 10.113, 6.648], [10.487, 3.394, 6.59], [3.905, 6.34, 16.829], [3.766, 4.969, 12.039], [4.168, 6.144, 10.945], [4.803, 5.976, 24.712], [9.517, 3.891, 19.094], [5.387, 5.991, 19.449], [6.242, 9.479, 23.186], [0.042, 5.735, 19.23], [1.5, 3.94, 18.949], [1.874, 8.403, 19.018], [7.866, 0.615, 20.607], [5.23, 9.794, 18.855], [3.629, 9.64, 17.377], [6.576, 2.488, 21.082], [9.144, 2.231, 20.777], [2.361, 5.978, 24.661], [0.991, 2.478, 23.18], [10.053, 9.478, 24.712], [5.127, 0.729, 22.894], [6.475, 6.196, 21.098], [5.396, 2.663, 19.197], [0.657, 1.933, 17.446], [10.376, 7.728, 22.898], [2.734, 4.685, 17.199], [5.128, 7.727, 22.899], [4.445, 7.801, 19.045], [10.377, 4.229, 22.896], [0.092, 9.434, 19.435], [2.361, 2.478, 24.654], [3.958, 9.7, 20.67], [8.907, 4.226, 24.289], [6.244, 2.478, 23.191], [8.063, 3.998, 20.662], [10.053, 5.977, 24.712], [8.04, 7.645, 20.581], [3.827, 6.072, 20.84], [5.127, 4.227, 22.898], [2.403, 0.726, 22.699], [6.028, 2.512, 14.543], [0.992, 5.979, 23.186], [2.361, 9.482, 24.659], [3.655, 4.226, 24.286], [7.612, 2.481, 24.668], [7.655, 4.223, 22.705], [1.527, 0.571, 19.114], [2.714, 4.339, 20.6], [2.922, 7.955, 20.673], [7.655, 0.733, 22.705], [1.235, 2.429, 20.945], [7.654, 7.728, 22.704], [4.802, 9.477, 24.71], [3.655, 0.726, 24.284], [9.294, 0.601, 18.928], [6.241, 5.977, 23.188], [6.677, 4.331, 19.26], [3.656, 7.726, 24.288], [7.612, 9.481, 24.659], [6.587, 9.293, 20.693], [2.405, 4.229, 22.7], [9.732, 7.627, 19.289], [8.906, 7.727, 24.288], [10.055, 2.476, 24.709], [10.376, 0.727, 22.894], [9.015, 5.789, 20.746], [1.261, 5.908, 20.95], [4.802, 2.475, 24.713], [3.847, 2.618, 20.782], [2.06, 0.746, 12.725], [2.812, 0.866, 20.658], [7.612, 5.979, 24.661], [5.738, 2.849, 17.285], [1.349, 9.472, 21.131], [2.404, 7.727, 22.704], [0.992, 9.478, 23.184], [8.907, 0.727, 24.289], [9.105, 9.453, 20.871], [0.436, 1.922, 14.523], [3.112, 2.691, 16.896], [10.212, 8.619, 15.413], [7.938, 6.415, 16.999], [6.907, 5.153, 16.168], [0.481, 9.732, 14.1], [6.813, 9.538, 17.517], [2.84, 7.82, 17.371], [0.107, 2.346, 19.238], [1.579, 8.234, 16.136], [8.77, 10.052, 15.298], [6.972, 3.133, 15.818], [7.106, 7.016, 18.677], [9.547, 5.708, 17.393], [3.982, 1.06, 18.787], [8.05, 1.752, 16.776], [1.657, 4.959, 15.598], [1.748, 6.222, 18.106], [10.118, 9.395, 17.289], [8.694, 3.41, 14.787], [1.259, 5.622, 13.873], [0.095, 6.991, 14.498], [8.372, 10.484, 17.04], [8.459, 7.672, 15.779], [6.49, 0.914, 19.173], [5.153, 4.205, 12.399], [2.454, 1.053, 17.26]]}, "structure_after_r2SCAN": {"cell_angstrom": [10.5, 10.5, 30.0], "elements": "Si O O O O O O O O O Si O Si O O Si Si Si O O O O Si O O O O O Si O O Si O O O Si Si O O O O O O O O Si O Si O O Si Si Si O Si Si Si Si O O Si O O Si O O O Si O O Si O O O Hf Hf Hf O O Hf Hf O O O O Hf O O O Hf O O Hf O O O Hf O O Hf Hf Hf O Hf O O O O Hf O Hf O O O Hf Hf O O O O Hf O Hf O Hf O O O O Hf O O O O O O O Hf O O O O Hf Hf O O O Ta Ta O O O Nb Nb O O Nb O O O O O O O O Nb O Ta O O O Ta", "tags": "1011111110001011000010010010010011111100010010001011111110001100110001112112111111112222111212121212212112212222211121222121221212221121112112221111111111111111111111111111", "positions_angstrom": [[6.585, 4.255, 11.472], [1.604, 3.578, 8.697], [8.947, 1.456, 9.96], [1.145, 2.187, 10.801], [7.442, 5.516, 12.046], [8.036, 9.565, 9.735], [7.525, 0.328, 11.927], [6.129, 4.58, 9.948], [5.508, 9.617, 10.698], [5.848, 6.997, 9.06], [1.526, 3.075, 7.164], [8.261, 9.441, 5.433], [8.373, 1.641, 11.483], [1.726, 1.472, 7.099], [9.707, 6.877, 11.887], [0.544, 6.466, 11.053], [8.939, 3.014, 6.079], [4.393, 4.19, 7.106], [9.164, 0.213, 7.556], [5.529, 4.785, 6.048], [2.566, 0.383, 15.481], [5.599, 0.946, 6.262], [9.341, 0.075, 5.938], [0.816, 7.511, 9.824], [7.541, 5.536, 7.617], [2.897, 3.779, 6.501], [3.353, 5.224, 13.496], [0.413, 10.182, 5.677], [8.28, 0.438, 8.877], [1.649, 6.462, 12.223], [4.138, 5.215, 8.339], [7.196, 8.347, 6.065], [0.447, 4.918, 10.52], [7.363, 8.148, 11.834], [1.049, 10.086, 10.498], [1.941, 0.816, 11.106], [1.573, 8.907, 9.482], [4.489, 4.302, 18.988], [1.435, 9.415, 7.917], [3.192, 10.084, 6.028], [8.231, 4.339, 5.376], [9.538, 1.892, 12.56], [5.116, 2.912, 7.802], [6.744, 0.899, 8.591], [8.342, 6.685, 9.816], [7.1, 5.345, 6.058], [7.702, 2.66, 7.103], [7.386, 6.855, 8.561], [3.139, 8.673, 9.865], [7.171, 6.848, 5.378], [1.494, 3.687, 10.293], [5.025, 5.72, 9.58], [1.562, 0.478, 14.172], [7.437, 2.928, 11.495], [4.199, 9.906, 9.821], [8.176, 6.812, 11.425], [7.08, 9.538, 11.054], [1.708, 10.411, 6.66], [7.702, 8.119, 7.595], [9.097, 1.572, 5.287], [10.068, 2.715, 13.839], [0.474, 3.996, 13.319], [4.488, 10.1, 8.257], [6.295, 1.896, 7.4], [2.851, 3.979, 11.125], [3.406, 0.719, 10.397], [5.653, 8.899, 6.083], [4.717, 10.113, 6.648], [10.487, 3.394, 6.59], [4.255, 6.184, 16.774], [3.871, 4.881, 12.002], [4.25, 6.087, 10.955], [5.265, 5.812, 24.772], [9.92, 3.74, 19.153], [5.806, 5.829, 19.533], [6.704, 9.315, 23.245], [0.447, 5.579, 19.272], [1.898, 3.765, 19.015], [2.277, 8.257, 19.044], [8.271, 0.453, 20.66], [5.593, 9.63, 18.858], [4.038, 9.472, 17.372], [7.03, 2.322, 21.146], [9.584, 2.069, 20.84], [2.824, 5.814, 24.72], [1.454, 2.314, 23.24], [10.516, 9.313, 24.771], [5.589, 0.564, 22.954], [6.922, 6.026, 21.169], [5.793, 2.499, 19.254], [1.03, 1.78, 17.502], [10.838, 7.564, 22.957], [3.11, 4.54, 17.185], [5.59, 7.562, 22.958], [4.828, 7.61, 19.061], [10.84, 4.064, 22.956], [0.499, 9.288, 19.471], [2.824, 2.314, 24.713], [4.372, 9.518, 20.69], [9.37, 4.062, 24.349], [6.707, 2.313, 23.25], [8.491, 3.845, 20.717], [10.516, 5.813, 24.771], [8.477, 7.496, 20.652], [4.271, 5.907, 20.924], [5.59, 4.062, 22.957], [2.865, 0.561, 22.758], [6.26, 2.468, 14.608], [1.455, 5.814, 23.245], [2.824, 9.317, 24.718], [4.117, 4.061, 24.346], [8.075, 2.316, 24.727], [8.118, 4.059, 22.764], [1.916, 0.422, 19.164], [3.145, 4.185, 20.642], [3.318, 7.77, 20.7], [8.117, 0.569, 22.765], [1.664, 2.25, 21.005], [8.116, 7.563, 22.764], [5.265, 9.312, 24.769], [4.118, 0.562, 24.343], [9.672, 0.468, 18.974], [6.704, 5.812, 23.247], [7.085, 4.168, 19.339], [4.119, 7.562, 24.347], [8.074, 9.317, 24.718], [7.029, 9.134, 20.822], [2.867, 4.065, 22.759], [10.155, 7.472, 19.348], [9.369, 7.563, 24.348], [10.518, 2.312, 24.769], [10.838, 0.563, 22.953], [9.459, 5.632, 20.814], [1.71, 5.765, 20.996], [5.265, 2.311, 24.772], [4.263, 2.453, 20.836], [2.205, 0.7, 12.718], [3.232, 0.686, 20.697], [8.075, 5.814, 24.72], [6.093, 2.714, 17.356], [1.782, 9.308, 21.178], [2.867, 7.563, 22.763], [1.454, 9.314, 23.244], [9.37, 0.563, 24.348], [9.542, 9.313, 20.92], [0.583, 1.688, 14.578], [3.496, 2.534, 16.919], [10.563, 8.462, 15.474], [8.306, 6.282, 17.089], [7.231, 5.033, 16.293], [0.854, 9.513, 14.131], [7.196, 9.384, 17.571], [3.23, 7.66, 17.382], [0.524, 2.2, 19.32], [1.923, 8.056, 16.192], [9.152, 9.912, 15.359], [7.272, 3.028, 15.853], [7.51, 6.888, 18.778], [9.924, 5.569, 17.465], [4.354, 0.899, 18.818], [8.36, 1.606, 16.799], [1.956, 4.758, 15.647], [2.171, 6.051, 18.169], [10.496, 9.261, 17.349], [8.954, 3.287, 14.818], [1.484, 5.442, 13.91], [0.34, 6.8, 14.6], [8.742, 10.364, 17.094], [8.786, 7.564, 15.895], [6.847, 0.732, 19.264], [5.232, 4.062, 12.317], [2.809, 0.914, 17.274]]}, "run_times": ["melt and quench of 2 cells with the learned potential PET-MAD, 64 runs (172 atoms): 2,566 to 5,999 s each on 4 vCPUs (AMD EPYC, Intel Xeon).", "r²SCAN relaxation, 128 runs (172 atoms): 135 to 1,030 s each on 16 vCPUs (AMD EPYC, Intel Xeon).", "HSE06 single point, 4 runs (172 atoms): 442 to 1,088 s each on 16 vCPUs (AMD EPYC, Intel Xeon)."]}